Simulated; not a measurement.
{"formula": "Ca2Pt4GeSb3", "space_group": "P-4m2", "property": "orbital make-up of the electronic states", "method": {"name": "r²SCAN, with Löwdin's projections of the states", "program": "our DFT code", "known_error": "In our tests on 61 crystals, our DFT code and VASP agreed within 0.05 eV on a centre and 1 point on a share nine times in ten, but another choice of orbitals often changes a share by 10 to 60% of itself, and typically moves a centre by 0.1 eV, or by 0.3 for an early metal's d and 0.7 for a metal's p."}, "notes": ["Our DFT code projects the states on free atoms' orbitals, made orthogonal by Löwdin's method, and our own script averages over energy, so counts and shares are approximate.", "A shell's centre is the mean energy of the middle 80% of its filled states, over all its element's atoms, and its marks are the means around their 10% and 90% points. Its count includes its share of the bonds, so a formally empty shell has one too.", "Energies are from the Fermi level, and states are counted down to −12 eV, or −17 for Ge 4s, Ge 4p, Sb 5s and Sb 5p. A shell may have gaps between its marks, so its centre is a mean and needn't be a level. Weight in a distant band can pull a mark far out, and the centre too.", "Densities of states are of both spins, and are converged to about 5%, except beside narrow peaks and in dips. Those at the Fermi level are averaged over about 0.1 eV, so beside a steep edge they take in its tail.", "The rest of the states lies in shells that aren't named, such as most elements' outer s, or in no orbital, as between the atoms. Most metals' empty p shells aren't projected on, so their neighbours' counts and shares take in part of that weight.", "The empty d shell of Ca is projected on for the shares, and not for the counts.", "The d shell of Ca is wide enough to take in part of the neighbours' states, so its weight at the Fermi level can be too high.", "These states are calculated without spin–orbit coupling, which would split Pt 5d and Sb 5p."], "structure": {"cell": {"a": 4.535, "c": 10.55}, "sites": [["Ca", "2g", 0, 0.5, 0.2462], ["Pt", "1a", 0, 0, 0], ["Pt", "1b", 0.5, 0.5, 0], ["Pt", "2g", 0, 0.5, 0.6214], ["Ge", "1c", 0.5, 0.5, 0.5], ["Sb", "1d", 0, 0, 0.5], ["Sb", "2g", 0, 0.5, 0.8669]], "relaxed_in": "r²SCAN", "starting_structure": "a calculated one from the Alexandria database"}, "values": {"filled_shells": {"Pt 5d": {"electrons_per_atom": 9.2, "centre_eV": -3.73, "lower_mark_eV": -5.6, "upper_mark_eV": -1.7}, "Ge 4s": {"electrons_per_atom": 1.6, "centre_eV": -8.54, "lower_mark_eV": -11.1, "upper_mark_eV": -1.8}, "Ge 4p": {"electrons_per_atom": 2.9, "centre_eV": -3.64, "lower_mark_eV": -7.5, "upper_mark_eV": -0.7}, "Sb 5s": {"electrons_per_atom": 1.6, "centre_eV": -10.27, "lower_mark_eV": -11.7, "upper_mark_eV": -3.4}, "Sb 5p": {"electrons_per_atom": 3.6, "centre_eV": -4.13, "lower_mark_eV": -6.5, "upper_mark_eV": -0.7}}, "states_at_the_fermi_level_per_eV_per_atom": 0.49, "mean_states_per_eV_per_atom_in_ranges_from_the_fermi_level": {"−1.5 to 0 eV": 0.51, "−0.3 to 0 eV": 0.5, "0 to 0.3 eV": 0.44, "0 to 1.5 eV": 0.32}, "shares_at_the_fermi_level_percent": {"Pt 5d": 31, "Sb 5p": 30, "Ca 3d": 14, "Ge 4p": 6, "Sb 5s": 4, "Ge 4s": 3, "the rest": 11}, "states_at_the_fermi_level_per_eV_per_atom_of_its_element": {"Ca 3d": 0.34, "Pt 5d": 0.38, "Ge 4s": 0.17, "Ge 4p": 0.32, "Sb 5s": 0.07, "Sb 5p": 0.5}}, "ground_state": {"method": "r²SCAN", "program": "our DFT code", "energy_above_hull_meV_per_atom": 90, "magnetic_order": "none"}, "notes_on_the_results": {"notes": ["Within 1.5 eV of the Fermi level the density of states, per eV and atom and averaged over about 0.1 eV, is highest (0.69) at −0.85 eV. Within 1.5 eV of the Fermi level it is lowest (0.24) at +0.60 eV."]}, "run_times": {"this_property": ["Our DFT code, r²SCAN single point with density of states, 2 runs (10 atoms, 256 k-points, 1,575-point k-mesh for the density of states): 34 to 37 s each on 16 vCPUs (AMD EPYC).", "Of these, the runs added for the analysis of the shells (methods run: r²SCAN) used 9.1 vCPU-minutes.", "Of these, the runs added for the analysis of the Fermi level (methods run: r²SCAN) used 9.9 vCPU-minutes.", "A calculation may also rest on runs that weren't added for it."]}}